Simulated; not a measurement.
{"formula": "Sr4MnTiO8", "space_group": "Cmmm", "property": "magnetic ordering temperature, exchange couplings and magnons", "method": {"name": "r²SCAN+U (U = 1.7 eV on Mn and 1.4 eV on Ti) fit to collinear orders' energies, with a classical Monte Carlo", "program": "The DFT code and UppASD 6.0.2", "known_error": "On oxides and fluorides with a U it was mostly too low, and came within a quarter of the measured ordering temperature for 7 of 9 in our first test but only 1 of 11 in a second, where it gave 0.1 to 2 times the measured one, and it was far too high for a ferromagnetic iodide."}, "notes": ["The couplings are from the energies of collinear orders, with the relaxed crystal held. 10 runs were made, in cells of up to 28 atoms. The k-meshes have 36 to 45 points.", "They are fitted to E = −Σ J e·e over pairs of unit vectors, so a positive J favours parallel spins. There are 5 couplings, out to 8.7 Å, which take in those of longer bonds. They have as many terms as there are energies, so nothing tests the fit.", "The Curie–Weiss temperature is much rougher than an ordering temperature, and can have the wrong sign where couplings compete.", "A coupling's neighbours are the number of such pairs that an atom of its first site has, on average.", "With the same couplings, quantum spins S would have mean-field and Curie–Weiss temperatures (S + 1)/S times as large as these classical ones.", "With a U the couplings and magnons may still be too strong. Classical spins order too low, which can hide that in the temperature.", "The remaining notes are on the crystal's structure and ground state.", "In our tests on oxides, the gap in r²SCAN with a U missed measured ones by 0.5 eV on average, and was about as often too wide as too narrow.", "r²SCAN+U can choose the wrong magnetic order, or give one to a crystal that really has none."], "caution": "Some of these results are doubtful; see the notes after them.", "values": {"neel_temperature_K": 11, "mean_field_temperature_K": 28, "curie_weiss_temperature_K": -39, "model_keeps_the_order": true, "magnon_bandwidth_meV": 4.8, "fastest_magnon_speed_km_per_s": 2.8, "mean_spins_with_what_they_induce_μB": {"Mn": 3.0}, "chief_couplings": [{"pair": "Mn–Mn", "distance_Å": 5.42, "neighbours": 4, "spins": "opposed", "J_meV": -2.19}, {"pair": "Mn–Mn", "distance_Å": 6.84, "neighbours": 4, "spins": "half opposed", "J_meV": 0.04}, {"pair": "Mn–Mn", "distance_Å": 7.67, "neighbours": 4, "spins": "parallel", "J_meV": -0.39}, {"pair": "Mn–Mn", "distance_Å": 8.73, "neighbours": 8, "spins": "half opposed", "J_meV": 0.0}]}, "structure": {"cell": {"a": 5.424, "b": 12.557, "c": 5.423}, "sites": [["Sr", "4i", 0, 0.3544, 0], ["Sr", "4j", 0, 0.1445, 0.5], ["Mn", "2a", 0, 0, 0], ["Ti", "2c", 0.5, 0, 0.5], ["O", "4i", 0, 0.1553, 0], ["O", "4j", 0, 0.342, 0.5], ["O", "8o", 0.2466, 0, 0.2461]], "relaxed_in": "r²SCAN+U (U = 1.7 eV on Mn and 1.4 eV on Ti)", "starting_structure": "a calculated one, made by putting other elements into a structure from the Materials Project or the Crystallography Open Database and relaxing it with the learned potential PET-OMat"}, "ground_state": {"method": "r²SCAN+U", "program": "dft", "energy_above_hull_meV_per_atom": 0, "magnetic_order": "antiferromagnetic"}, "notes_on_the_results": {"notes": ["All of one atom's couplings add up to: Mn +7.19 meV. In such a sum each counts as positive where it favours this order. In the model, parallel spins lie 8.7 meV per spin above this order, with the structure held.", "In the model this order is stable against every small turn, so no spiral, canting or other order lies lower.", "In one direction its order has next to no stiffness, since its layers or chains are hardly coupled or since couplings cancel, and a lone layer or chain of such spins never quite orders. So the Monte Carlo's figure is only an estimate: the temperature at which the order spreads across the finite sample that was simulated, or across one of its layers. Whether and where the real crystal orders would depend on its anisotropy and on quantum fluctuations, which are left out.", "The magnons are from linear spin-wave theory without anisotropy. The long waves' speed in the slowest direction couldn't be settled."]}, "run_times": {"this_property": ["r²SCAN+U single point, 8 runs (28 atoms, spin-polarised): from 8 s (45 k-points) to 15 s (36 k-points) on 16 vCPUs (AMD EPYC), summing to 95 s.", "r²SCAN+U single point, 2 runs (28 atoms, 36 k-points, spin-polarised): 28 to 41 s each on 4 vCPUs (AMD EPYC).", "UppASD, classical Heisenberg Monte Carlo temperature scan with the model's ground state and spin waves (2 spins and 20 couplings per cell, supercells of some thousands of spins): 18 s on 16 vCPUs (Intel Xeon).", "Together these used 35 vCPU-minutes."]}}